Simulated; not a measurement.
{"formula": "GdBiTe3", "space_group": "R3m", "property": "magnetic ground state among collinear orders", "method": {"name": "r²SCAN+rVV10", "program": "dft", "known_error": "On compounds whose moments are Gd's in our tests, it told rightly whether a magnet has a net moment or is an antiferromagnet in 74 of 88, and gave a net moment to 14 of the 68 antiferromagnets. Its competing phases and elements may have used any of our builds. Put on one zero, their energies agreed within 0.13 meV per atom in nine of ten, but about one magnetic run in fifty ended in another state."}, "notes": ["The moments are spins alone, and a site's is that within a sphere whose radius is about 0.4 of its atom's shortest bond.", "The values with spin–orbit coupling rest on a further run, with no atom moved and the spins started along c. All the others leave it out.", "The ground state's two gaps alone don't show whether spin–orbit coupling has inverted the bands.", "Without spin–orbit coupling, the gap in r²SCAN+rVV10 of a compound of Pb, Bi or Po can be far wider than the real one, as it is in PbTe and Bi₂Te₃.", "With spin–orbit coupling a gap in r²SCAN+rVV10 is usually too narrow, unless the bands are inverted, so it needn't be nearer the real one than the gap without.", "The nearest spins form triangles, whose three spins can't all be opposed. So a non-collinear order, which this search leaves out, may be lower."], "caution": "Some of these results are doubtful; see the notes after them.", "structure": {"cell": {"a": 4.387, "c": 31.386}, "sites": [["Gd", "3a", 0, 0, 0], ["Bi", "3a", 0, 0, 0.2023], ["Te", "3a", 0, 0, 0.3855], ["Te", "3a", 0, 0, 0.6047], ["Te", "3a", 0, 0, 0.8157]], "relaxed_in": "r²SCAN+rVV10", "starting_structure": "a calculated one, made by putting other elements into a structure from the Materials Project or the Crystallography Open Database and relaxing it with the learned potential PET-OMat"}, "values": {"magnetic_order": "antiferromagnetic", "kind_of_order_is_decided_in_this_method": true, "net_moment_μB_per_formula_unit": 0.0, "site_moments_μB": {"Gd": [7.03, -7.03]}, "with_spin_orbit": {"sizes_of_spin_moments_μB": {"Gd": 7.01}}, "without_it_on_the_same_k_points": {"sizes_of_spin_moments_μB": {"Gd": 7.03}}, "list_of_orders": [{"order": "the ground state's order (spins opposed in 2/3 of the Gd–Gd pairs at 4.38 Å and 1/3 at 10.70 Å)", "energy_meV_per_magnetic_atom": -1.3}, {"order": "spins opposed in 2/3 of the Gd–Gd pairs at 4.38 Å and 2/3 at 10.70 Å", "energy_meV_per_magnetic_atom": -1.2}, {"order": "spins opposed in none of the Gd–Gd pairs at 4.38 Å and all at 10.70 Å", "energy_meV_per_magnetic_atom": -0.5}, {"order": "parallel spins", "energy_meV_per_magnetic_atom": 0}]}, "ground_state": {"method": "r²SCAN+rVV10", "program": "dft", "energy_above_hull_meV_per_atom": 30}, "notes_on_the_results": {"notes": ["By their coarse meshes of k-points, the list's energies can be several meV off.", "Spins are opposed in 2/3 of the Gd–Gd pairs at 4.39 Å. The spins form alternating (101) layers, 3.8 Å apart.", "This is the lowest state found from four collinear starts. The list's distances and energies, per Gd, are from rougher runs with fewer k-points, on the structure relaxed from parallel spins. With the two compared states relaxed and with the full k-points, this state lies 1.1 meV per Gd below parallel spins."]}}